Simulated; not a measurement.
{"formula": "AcPdI", "space_group": "R-3m", "property": "refractive index and optical absorption", "method": {"name": "r²SCAN+rVV10 by independent particles, moved to HSE06's gap, without excitons, local fields, phonons or spin–orbit coupling", "program": "dft", "known_error": "In our tests on 54 crystals with direct gaps over 1.2 eV, it missed the refractive index measured below the gap by 3% on average, while Abbe numbers were about a quarter too high, and absorption near the edge was often only half the measured."}, "notes": ["Local fields would lower the index and the absorption most for light polarised perpendicular to its layers. In our tests on four layered semiconductors, that index less the one within the layers was 0.2 to 0.6 too high, so a large birefringence may be half the real one, and a small one many times too small or of the wrong sign. If p, d or f levels of I form a band edge, spin–orbit coupling mixes them, which can brighten a weak or forbidden transition, though not one that parity forbids.", "The onsets share the error of HSE06's gap. In our tests on nine compounds of Pd, Pt or Ir without moments, none an oxide, fluoride or chloride, HSE06 missed the measured gap by 0.3 eV on average, either way.", "Coordinates of k are in the reciprocal axes of the conventional cell."], "caution": "Some of these results are doubtful; see the notes after them.", "values": {"refractive_index_at_long_wavelengths": 4.22, "electronic_permittivity": 17.8, "refractive_index_at_589_nm": 2.65, "refractive_index_at_589_nm_by_polarisation": {"across c": 2.67, "along c": 2.83}, "birefringence_at_long_wavelengths": 1.684, "birefringence_at_589_nm": 0.167, "abbe_number": null, "onset_of_direct_absorption_at_1_per_μm_eV": 0.62, "onset_above_band_gap_eV": 0.06, "onset_of_direct_absorption_at_10_per_μm_eV": 0.69, "direct_absorption_at_589_nm_per_μm": 36, "efficiency_of_an_ideal_solar_cell_0.5_μm_thick_by_direct_absorption_percent": 17.0}, "structure": {"cell": {"a": 4.539, "c": 35.253}, "sites": [["Pd", "6c", 0, 0, 0.1582], ["Ac", "6c", 0, 0, 0.4441], ["I", "6c", 0, 0, 0.2857]], "relaxed_in": "r²SCAN+rVV10", "starting_structure": "a calculated one from the Alexandria database"}, "ground_state": {"method": "r²SCAN+rVV10", "program": "dft", "energy_above_hull_meV_per_atom": 22, "magnetic_order": "none"}, "notes_on_the_results": {"notes": ["Every transition is moved up by 0.06 eV, which makes the least direct gap 0.62 eV, as in HSE06. The band gap in HSE06 is 0.57 eV, and without phonons nothing is absorbed between the two.", "The transition across r²SCAN+rVV10's least direct gap, at a point near k = (0, 0.32, 0.44), is weak: its Kane energy 2|p|²/m is 0.84 eV, as a mean over polarisations (1.2 across c and 0.18 along c). The first transition at that point whose mean Kane energy is 1 eV or more lies 2.44 eV higher. But absorption is strong just above that gap, so the transition across the least direct gap doesn't describe the edge.", "The polarisations' onsets lie close together: their spread, from where one reaches 1 per μm to where all do, is 0.01 eV.", "Up to 8 eV, the mean ε₂, smoothed by 0.1 eV, has 6 peaks, of which the lowest in energy and the most prominent are 25 at 0.8 eV, 15 at 1.5 eV, 8.6 at 2.1 eV and 6.3 at 6.6 eV.", "Light of 589 nm lies above the direct gap, so the index there is the real part of a complex one, which we haven't tested and which can change fast with the wavelength. The mean index doesn't rise from 656 nm to 486, where it is 2.79 and 2.22, so it has no Abbe number.", "Sunlight (AM1.5G) offers 64.0 mA/cm² above the band gap of 0.57 eV, of which a film 500 nm thick on a mirror, with no reflection at its front, absorbs 61.4 by direct transitions. With only the radiative loss of a perfect absorber with that gap, a film's efficiency would be 17.0%.", "Where absorption is strong near so narrow a direct gap, a small error in that gap changes the index greatly, even at long wavelengths. So the index, the permittivity and any birefringence may be far off.", "The remaining notes are on the crystal's structure and ground state.", "In r²SCAN+rVV10, a gap as narrow as this crystal's is often half the real one, or less."]}, "run_times": {"this_property": ["HSE06 single point with band energies (6 atoms, 100 k-points, bands at 4 k-points): 30 s on 32 vCPUs (Intel Xeon).", "HSE06 single point (6 atoms, 100 k-points): 42 s on 16 vCPUs (Intel Xeon).", "r²SCAN+rVV10 single point with independent-particle optics, 2 runs (6 atoms, 169 k-points): 39 s (1 k-point for the optics, 45 empty bands) and 38 min (71 empty bands, k·p interpolation between the k-points) on 4 vCPUs (Intel Xeon).", "Together these used 3.0 vCPU-hours."]}}